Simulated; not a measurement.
{"formula": "Ba5As3H", "space_group": "P6_3/mcm", "property": "refractive index and optical absorption", "method": {"name": "r²SCAN+rVV10 by independent particles, moved to HSE06's gap, without excitons, local fields, phonons or spin–orbit coupling", "program": "dft", "known_error": "In our tests on 54 crystals with direct gaps over 1.2 eV, it missed the refractive index measured below the gap by 3% on average, while Abbe numbers were about a quarter too high, and absorption near the edge was often only half the measured."}, "notes": ["The onsets share the error of HSE06's gap. In our tests on 150 semiconductors to which it gave 1 to 4 eV, HSE06 missed the measured gap by 0.3 eV on average, and was up to about 1 eV too narrow in ionic ones."], "caution": "The crystal's structure or ground state is in some doubt; see the notes after the results.", "values": {"refractive_index_at_long_wavelengths": 2.95, "electronic_permittivity": 8.7, "refractive_index_at_589_nm": 3.7, "refractive_index_at_589_nm_by_polarisation": {"across c": 3.83, "along c": 3.43}, "birefringence_at_long_wavelengths": 0.054, "birefringence_at_589_nm": 0.393, "abbe_number": null, "onset_of_direct_absorption_at_1_per_μm_eV": 1.42, "onset_above_band_gap_eV": 0.3, "onset_of_direct_absorption_at_10_per_μm_eV": 1.98, "direct_absorption_at_589_nm_per_μm": 14, "efficiency_of_an_ideal_solar_cell_0.5_μm_thick_by_direct_absorption_percent": 26.5}, "structure": {"cell": {"a": 9.435, "c": 7.482}, "sites": [["Ba", "4d", "1/3", "2/3", 0], ["Ba", "6g", 0.2504, 0, 0.25], ["As", "6g", 0.6065, 0, 0.25], ["H", "2b", 0, 0, 0]], "relaxed_in": "r²SCAN+rVV10", "starting_structure": "a guess, made by putting other elements into another crystal's structure, and relaxing or resizing it with learned potentials"}, "ground_state": {"method": "r²SCAN+rVV10", "program": "dft", "energy_above_hull_meV_per_atom": 0, "magnetic_order": "none"}, "notes_on_the_results": {"notes": ["Every transition is moved up by 0.22 eV, which makes the least direct gap 1.11 eV, as in HSE06. That is also its band gap.", "The transition across r²SCAN+rVV10's least direct gap, at Γ, is weak: its Kane energy 2|p|²/m is 0.62 eV, as a mean over polarisations (0.00 across c and 1.9 along c). The first transition at that point whose mean Kane energy is 1 eV or more lies 0.64 eV higher.", "Direct absorption that is under 1 per μm, but can still matter in a thick piece, begins at the least direct gap of 1.11 eV.", "Some polarisation reaches 1 per μm at 1.18 eV, and at 1.64 eV all of them do, a spread of 0.47 eV. By axis, it is first reached at 1.64 eV across c and 1.18 eV along c.", "Up to 8 eV, the mean ε₂, smoothed by 0.1 eV, has peaks of 9.9 at 2.5 eV, 10 at 3.5 eV and 8.0 at 5.6 eV.", "Light of 589 nm lies above the direct gap, so the index there is the real part of a complex one, which we haven't tested and which can change fast with the wavelength. The mean index doesn't rise from 656 nm to 486, where it is 3.57 and 3.30, so it has no Abbe number.", "Sunlight (AM1.5G) offers 43.9 mA/cm² above the band gap of 1.11 eV, of which a film 500 nm thick on a mirror, with no reflection at its front, absorbs 35.2. With only the radiative loss of a perfect absorber with that gap, a film's efficiency would be 26.5%.", "The remaining notes are on the crystal's structure and ground state.", "At its size, the gap in r²SCAN+rVV10 is typically 20 to 40% too narrow, by our tests, and can be under half the real one."]}, "run_times": {"this_property": ["HSE06 single point with band energies (18 atoms, 36 k-points, bands at 1 k-point): 24 s on 32 vCPUs (Intel Xeon).", "r²SCAN+rVV10 single point with independent-particle optics (18 atoms, 80 k-points, 246 bands, k·p interpolation between the k-points): 2.0 min on 4 vCPUs (Intel Xeon).", "r²SCAN+rVV10 single point with independent-particle optics (18 atoms, 80 k-points, 1 k-point for the optics, 80 empty bands): 56 s on 4 vCPUs (Intel Xeon).", "Together these used 25 vCPU-minutes."]}}